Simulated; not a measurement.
{"formula": "KSbClF3", "space_group": "Pbca", "property": "Bader charges", "method": {"name": "r²SCAN, with Bader's analysis of the density", "program": "our DFT code", "known_error": "In our tests on over 100 crystals, our DFT code's and VASP's mean charges of an element differed by 0.01 e in the median, and by about 0.3 e at most, in perchlorates, where our DFT code's match a calculation with all the electrons."}, "notes": ["A Bader charge is not an oxidation state: in a salt it's usually smaller, and in an alloy it also counts how the atoms share the space.", "Our own script averages the atoms' charges, and gives any maximum of the density on a bond between two like atoms of a non-metal or metalloid to those atoms.", "The values leave out spin–orbit coupling.", "The remaining notes are on the crystal's structure and ground state.", "The gap of a halide in r²SCAN is typically 25 to 35% too narrow, by our tests.", "With spin–orbit coupling a gap in r²SCAN is usually too narrow, so it needn't be nearer the real one than the gap without."], "caution": "The crystal's structure or ground state is in some doubt; see the notes after the results.", "structure": {"cell": {"a": 7.997, "b": 8.076, "c": 14.715}, "sites": [["K", "8c", 0.1814, 0.1964, 0.059], ["Sb", "8c", 0.1287, 0.0036, 0.3246], ["Cl", "8c", 0.0165, 0.1304, 0.8554], ["F", "8c", 0.1096, 0.7332, 0.8535], ["F", "8c", 0.1131, 0.4972, 0.1505], ["F", "8c", 0.1629, 0.0342, 0.4553]], "relaxed_in": "r²SCAN", "starting_structure": "a calculated one from the Materials Project"}, "values": {"mean_charges_e": {"K": 0.9, "Sb": 2.13, "Cl": -0.73, "F": -0.77}, "mean_basin_volumes_Å3": {"K": 20.4, "Sb": 19.7, "Cl": 31.6, "F": 15.5}}, "ground_state": {"method": "r²SCAN", "program": "our DFT code", "energy_above_hull_meV_per_atom": 0, "magnetic_order": "none"}, "notes_on_the_results": {"notes": ["The remaining notes are on the crystal's structure and ground state.", "The ground state's band edges weren't searched for again with spin–orbit coupling, so its gap with that may be too wide."]}, "run_times": {"this_property": ["Our DFT code, r²SCAN single point with Bader charges (48 atoms, 48 k-points): 31 s on 16 vCPUs (AMD EPYC)."]}}